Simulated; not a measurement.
{"formula": "ZnO", "space_group": "P6_3mc", "property": "point defect", "of": {"defect": "Mn on Zn's site"}, "method": {"name": "r²SCAN supercell at one k-point, searched from several starting structures in PBEsol, relaxed in VASP, given its energies by single points in our DFT code, corrected for its size, and set against HSE06's band edges, with VASP's changes of energy in a larger supercell of 140 atoms", "program": "VASP 6.6.1 for the supercells' structures, with our DFT code for their energies, our DFT code for the band edges and the permittivity, and pydefect 0.10.1 for the correction", "known_error": "Twenty-nine levels of Ti to Cu, nearly all in tetrahedral semiconductors, were 0.2 eV from measured ones on average, but both in gaps of over 3.5 eV were 0.8 too high; formation energies were 0.5 eV off for Schottky and Frenkel pairs, nearly all in halides, and a like calculation of neutral oxygen vacancies was 0.8 eV off; those tests had no larger supercell. This method failed a later check on 3d metals on a host atom's site, though it would have passed without the cases in Ge. It missed 8 of 35 measured levels, and we allowed at most a fifth. With each missed one put at a band edge, it was off by 19% of the gap on average, and a guess of mid-gap by 23%. That leaves out 10 more, which it hadn't been run for. Of the 19 in hosts other than Ge it missed 1, and was off by 10%, against that guess's 24%. All those tests but the oxygen vacancies' had VASP's energies for the supercells, and not our DFT code's. The cells weren't relaxed again in our DFT code, which would usually change the energies only slightly. A capture's relaxation and emission peak are more sensitive to that."}, "notes": ["Charges from +3 to −1 were calculated, in a supercell of 72 atoms whose images lie 9.7 Å apart. There, at one mean-value k-point, away from Γ, VASP relaxed 26 defect structures with PBEsol, and then, with r²SCAN, the best at each charge that the defect held. A relaxation stops, often at its first step in the second functional, once it is predicted to gain under 4 meV more in the first or 8 meV in the second, and that gain is counted. One that runs out of steps may have up to 50 meV left. The size correction (after Kumagai and Oba) uses a static permittivity of 8.8 to 9.7 by axis.", "The remaining notes are on the crystal's structure and ground state.", "The gap of an oxide of Zn, Cd, In or tetravalent Sn in r²SCAN is often half the real one."], "caution": "Some of these results are doubtful; see the notes after them.", "values": {"host_band_gap_eV": 2.53, "stable_charges": [3, 2, 1, 0], "transition_levels": [{"charges": "+3/+2", "above_valence_band_eV": 0.28, "below_conduction_band_eV": 2.24}, {"charges": "+2/+1", "above_valence_band_eV": 0.73, "below_conduction_band_eV": 1.8}, {"charges": "+1/0", "above_valence_band_eV": 1.47, "below_conduction_band_eV": 1.06}], "formation_energy_with_fermi_level_at_valence_band_top_eV": {"+3": -2.31, "+2": -2.03, "+1": -1.3, "0": 0.17}, "formation_energy_with_fermi_level_in_mid_gap_eV": -0.04, "growth_for_these_energies": {"favours_the_defect": "most", "chemical_potentials_from_elements_at_0_K_eV": {"Mn": -0.53, "Zn": 0.0}, "in_equilibrium_with": ["solid MnO from the Materials Project"]}, "unpaired_electrons": {"+3": 2, "+2": 3, "+1": 4, "0": 5}, "capture_of_a_carrier": {"charge_before": 0, "captures": "hole", "zero_phonon_line_eV": 1.47, "relaxation_energy_eV": null, "mean_phonon_energy_meV": null, "huang_rhys_factor": null, "classical_barrier_to_nonradiative_capture_eV": null, "emission_peak_if_radiative_eV": null, "emission_width_at_300_K_eV": null}}, "structure": {"cell": {"a": 3.235, "c": 5.212}, "sites": [["Zn", "2b", "1/3", "2/3", 0], ["O", "2b", "1/3", "2/3", 0.3795]], "relaxed_in": "r²SCAN", "starting_structure": "a measured one from the Crystallography Open Database"}, "ground_state": {"method": "r²SCAN", "program": "our DFT code", "energy_above_hull_meV_per_atom": 0, "magnetic_order": "none"}, "notes_on_the_results": {"notes": ["Aligned by the mean electrostatic potential, HSE06's valence-band top lies 0.92 eV below r²SCAN's, and its conduction-band bottom 0.38 eV above r²SCAN's, whose gap is 1.23 eV with the supercell's settings. Unless it is said below, a deep level stays put while those edges move, so its depth changes by that edge's shift.", "The formation energies and levels are from single points in our DFT code with r²SCAN, at the same k-point, on the structures that VASP relaxed: the perfect cell's and the defect's at charges of +3, +2, +1 and 0. The elements' energies are our DFT code's too, as the chemical potentials are. The structures, the spins, the orbitals that decide which states count, the changes in the larger supercell and the relaxation that follows a capture are VASP's. So are r²SCAN's own gap and band edges above.", "With r²SCAN, VASP also relaxed the states that are stable or nearly so in a larger supercell, of 140 atoms whose images lie 12.4 Å apart, and corrected them likewise. That changed their energies by −0.17 eV at +3, −0.02 eV at +2, +0.02 eV at +1 and 0.00 eV at 0. The results include those changes, while the structures, the relaxation that follows a capture and any other state's energy are the first cell's. Counting from the valence-band top, the first cell alone gave (+3/+2) at 0.13 eV; (+2/+1) at 0.69 eV; (+1/0) at 1.49 eV. A still larger cell might move (+3/+2) by up to as much again, either way.", "At a charge of +3, with two unpaired electrons and 93% of the atoms' spin on one Mn, it has 4 O at 1.74 Å, where Zn had 4 O at 1.97 Å. At a charge of +2, with three unpaired electrons and 94% of the atoms' spin on one Mn, it has 4 O at 1.79 to 1.84 Å, where Zn had 4 O at 1.97 Å. At a charge of +1, with four unpaired electrons and 95% of the atoms' spin on one Mn, it has 4 O at 1.92 Å, where Zn had 4 O at 1.97 Å. At a charge of 0, with five unpaired electrons and 95% of the atoms' spin on one Mn, it has 4 O at 2.04 Å, where Zn had 4 O at 1.97 Å.", "At a charge of 0 the defect can capture a hole from the valence-band top, which frees 1.47 eV. The energy that the atoms then give to phonons is uncertain, since before they move the captured carrier may lie partly in a band, so it isn't given, and nor is what follows from it. Any error in HSE06's gap passes into these energies. Transitions within Mn's own d or f shells weren't calculated.", "Where Mn has a partly filled d or f shell, its levels are less sure, since r²SCAN misplaces such a shell. That near the valence-band top, and at so high a charge, (+3/+2) may not lie in the gap at all, given the error of the correction for the cell's size.", "O₂ is taken as no richer than at 1000 K and 1 bar, and all else is at 0 K. With the Fermi level less than 1.30 eV above the valence-band top its energy is below zero, so it would form until it had pushed the Fermi level back.", "The size correction reaches 2.2 eV in the first supercell, so the energy at a charge of +3 is less sure. The level (+3/+2) lies inside r²SCAN's own valence band, and would leave the gap if it moved with that edge to HSE06's. The level (+2/+1) lies inside r²SCAN's own valence band, and would leave the gap if it moved with that edge to HSE06's. Only the nearest neighbours are listed, so longer bonds may be left out. HSE06 often makes so wide a gap too narrow, by a few tenths of an eV or, in the widest, by over 2 eV, so levels may lie further from one edge or both than is given, and one just inside the true gap may be missed. The edges' error also passes into the formation energies of charged states, and of those with a shallow or localised carrier."]}, "run_times": {"this_property": ["Our DFT code, r²SCAN single point, 6 runs: from 4 s (4 atoms, 245 k-points) to 62 s (72 atoms, 1 k-point, spin-polarised, charged cell) on 4 vCPUs (Intel Xeon), summing to 3.8 min.", "Our DFT code, HSE06 single point with band energies (4 atoms, 405 k-points, bands at 1 k-point): 16 s on 16 vCPUs (AMD EPYC).", "Our DFT code, r²SCAN single point with band energies (4 atoms, 486 k-points, bands at 4 k-points): 6 s on 4 vCPUs (Intel Xeon Platinum 8488C).", "Our DFT code, r²SCAN DFPT Γ-point phonons, permittivity and Born charges with their ground state (4 atoms, 600 k-points, 600-point k-mesh for the density and further k-points of its own for the field's response): 44 s on 4 vCPUs (Intel Xeon).", "pydefect, finite-size charge corrections, 30 runs: 2 to 3 s each on 4 vCPUs, summing to 71 s.", "Its runs, timed or not, include those on the perfect crystal, and any on an element, but not those behind its hull of competing phases."]}}